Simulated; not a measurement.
{"formula": "Rb2BiNpSe4", "space_group": "P2/m", "property": "electric field gradients and quadrupole couplings", "method": {"name": "r²SCAN+rVV10", "program": "dft", "known_error": "In our tests on 74 crystals, none a known magnet or with a U, 83 quadrupole couplings lay typically 10% from the measured ones, but small ones can be far off, and in four salts with nearly degenerate d orbitals Fe's Mössbauer splittings were mostly 1.6 to 3 times too large."}, "notes": ["The gradients are for atoms at rest. Vzz is the tensor's principal value of largest size. A coupling is the size of eQVzz/h, for the isotope's tabulated quadrupole moment Q (Stone, IAEA, INDC(NDS)-0833, 2021, and for Bi arXiv:2503.19488). A site's number counts its element's sites in the structure's order. The gradients are calculated with harder PAW data than usual, which can change the gradients at elements other than Bi by about a tenth.", "Spin–orbit coupling is left out, which can move the gradients at and beside Bi and Np. In our tests it moved some heavy elements' by next to nothing, and Bi's in Bi₂Se₃ by over half.", "The gradients are those of the magnetic state, whose order, uneven filling of the orbitals or slight distortion can give a site a gradient or an asymmetry that the structure's symmetry forbids. Where it makes a site's atoms differ, the largest is given. An NQR line leaves out the hyperfine field of that order, which would split it.", "The remaining notes are on the crystal's structure and ground state.", "A partly filled 5f shell has several states in r²SCAN, and a calculation can end in one that is up to 0.1 eV per atom above the lowest, with another gap and another ranking of the magnetic orders.", "The ground state's moments on neptunium are the spins alone, without the orbital moments that spin–orbit coupling brings. The real moments on neptunium, and their order, may be quite different, or they may vanish.", "r²SCAN puts the filled 5f levels of neptunium too high and the empty ones too low, so the real gap may be much wider than r²SCAN's.", "The ground state's band edges weren't searched for again with spin–orbit coupling, so its gap with that may be too wide. The ground state's two gaps alone don't show whether spin–orbit coupling has inverted the bands.", "With spin–orbit coupling a gap in r²SCAN+rVV10 is usually too narrow, unless the bands are inverted, so it needn't be nearer the real one than the gap without.", "r²SCAN+rVV10 can choose the wrong magnetic order, or give one to a crystal that really has none."], "caution": "Some of these results are doubtful; see the notes after them.", "values": {"sites": {"Rb1": {"Vzz_1e21_V_per_m2": -4.76, "asymmetry": 0.04, "isotope": "87Rb", "quadrupole_coupling_size_MHz": 15.4, "highest_NQR_line_MHz": 7.69}, "Rb2": {"Vzz_1e21_V_per_m2": -4.23, "asymmetry": 0.02, "isotope": "87Rb", "quadrupole_coupling_size_MHz": 13.7, "highest_NQR_line_MHz": 6.83}, "Bi": {"Vzz_1e21_V_per_m2": -6.42, "asymmetry": 0.95, "Vzz_axis": "at 45° to its shortest bond (to Se)", "isotope": "209Bi", "quadrupole_coupling_size_MHz": 65.6, "highest_NQR_line_MHz": 10.1}, "Np": {"Vzz_1e21_V_per_m2": null}, "Se1": {"Vzz_1e21_V_per_m2": -15.0, "asymmetry": 0.24}, "Se2": {"Vzz_1e21_V_per_m2": 13.8, "asymmetry": 0.08}}}, "structure": {"cell": {"a": 7.485, "b": 4.313, "c": 8.287, "beta": 107.48}, "sites": [["Rb", "1a", 0, 0, 0], ["Rb", "1e", 0.5, 0.5, 0], ["Bi", "1f", 0, 0.5, 0.5], ["Np", "1g", 0.5, 0, 0.5], ["Se", "2m", 0.2355, 0, 0.7049], ["Se", "2n", 0.2668, 0.5, 0.2977]], "relaxed_in": "r²SCAN+rVV10", "starting_structure": "a calculated one from the Alexandria database"}, "ground_state": {"method": "r²SCAN+rVV10", "program": "dft", "energy_above_hull_meV_per_atom": 0, "magnetic_order": "antiferromagnetic"}, "notes_on_the_results": {"notes": ["In 10²¹ V/m², Vzz comes out as +10.0 (asymmetry 0.41) at Np. That isn't given as a value, since the f shell may be partly filled, and this calculation can't be relied on for which of its orbitals are filled.", "By Löwdin's projections, Bi's p orbital along the axis of Vzz holds 0.77 electrons, and the two across it 0.73 each on average. These counts move charge from anions to cations, so they compare only between sites with like neighbours, and to about 0.03 electron. In our tests an imbalance of under 0.2 electron followed the gradient poorly.", "Where the asymmetry is near 1, Vzz's sign and axis say little."]}, "run_times": {"this_property": ["r²SCAN+rVV10 single point with electric field gradients (32 atoms, 48 k-points, spin-polarised, 800 eV cutoff): 10 min on 32 vCPUs (Intel Xeon).", "r²SCAN+rVV10 single point (32 atoms, 48 k-points, spin-polarised): 29 min on 16 vCPUs (Intel Xeon).", "Together these used 13 vCPU-hours."]}}